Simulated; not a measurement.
{"fragment": "SiH3N(CH3)2", "formula": "SiC2H9N", "covered_by": "Cl*, 10 in the cell, or 8.5 a nm²", "face": "CoSi(100)", "about": "Part of a network of reactions for the thermal atomic layer deposition of CoSi on itself. The slab was cut from the crystal at rev-vdW-DF2's lattice (a = 4.419 Å), and is 7.5 Å thick, with its lowest 50% of atoms held and Co and Si outermost. In rev-vdW-DF2 it had the lowest surface energy, by only 1 to 3%, of 29 endings of 6 low-index faces that aren't polar, each in its smallest cell, at chemical potentials midway between those of the film's equilibria with its two neighbouring solids. In rev-vdW-DF2's tests of this slab with Cl, CO and an adatom, a finer k-mesh than the energies' moved an energy of adsorption by up to 0.008 eV (0.5%), a wider cell (where the site was the same) by 0.005 eV (0.3%), and more held layers by 0.01 eV (0.7%), where the percentages are of those energies' mean size. The clean slab has no moment in rev-vdW-DF2, but r²SCAN+rVV10 has a magnetic state that is 20 meV an atom lower, which isn't used.", "method": "Plane-wave PAW DFT in our DFT code. rev-vdW-DF2 made the structures and vibrations, from starts that learned potentials proposed, and r²SCAN+rVV10, optB88-vdW and RPBE are single points on those structures. optB88-vdW is close kin to rev-vdW-DF2, so their agreement shows little. RPBE has no dispersion, so it binds large fragments too weakly, to the slab and to each other. A star marks what is adsorbed. Energies are electronic, with no zero-point energy unless they say so. PET-MAD ran with D3 dispersion. The slab is Co48Si48, with its lowest 48 atoms held, in a cell of 1.17 nm² by 27.5 Å, with a dipole correction. Its k-mesh is 2×2 shifted for structures and 3×3 for energies, which are extrapolated from a Gaussian smearing of 0.2 eV. Each energy had a search for lower electronic states. rev-vdW-DF2's also tested for a magnet, and the other methods have spin only where it found one. In a bond or a structure the slab's atoms are marked (s) and the layer's (l), and z is from the slab's highest atom under the layer alone. Atoms count as bonded within 1.22 times the sum of their covalent radii plus 0.1 Å, and hollows of different stacking aren't told apart. Wavenumbers are with the slab held still, so by the reduced mass the stretch of a bond to one of its atoms is too low, by up to about half where that atom is much the lighter. The layer is held still too, so the stretch of a heavy atom's bond to one of its light atoms can be several times too low. The layer's copies are spectators, and whatever the equation names is added to them. Every structure has that same count, which stay whole on the slab but are arranged anew, and its energy is taken against the layer alone, as its own search arranged it, which needn't be the lowest way. What is added can squeeze the spectators into the rest of a small cell, which can cost more than on a wide face at this coverage. Only a metal atom that is added, bare or in a complex, may bond to spectators, and not if one of its ligands is their like. Any other bond to one counts as another species, and so as another step. Whether such a layer would form, or last at a process's temperature, isn't tested here.", "the_layer_alone_in_rev-vdW-DF2": {"copies_by_their_bonds": {"Cl to 1 Co and 1 Si": 8, "Cl to 1 Si": 2}, "it_rebuilds_the_face": "It moves atoms of the slab by up to about 1.1 Å."}, "known_errors": ["Against 9 binding energies of H, O and small molecules on Ru, Rh and Ir, derived from measurements, the mean absolute error was 0.33 eV (29% of the mean size) in rev-vdW-DF2, 0.49 (43%) in r²SCAN+rVV10, 0.33 (29%) in optB88-vdW and 0.29 (25%) in RPBE. In rev-vdW-DF2, all of them were too strong. RPBE's error is mostly that of NH₃ and two alkanes, which it binds too weakly or not at all. In rev-vdW-DF2, 7 differences between them of over 0.2 eV (0.61 on average) were 25% off, and 100% had the right sign. So rev-vdW-DF2 missed our pass mark (0.2 eV and 25%, with differences under 50% off and 85% right in sign). Trends between faces are barely tested. No measured case had a halogen, a precursor or a large ligand, or was on Mo or a compound.", "That check is of clean faces. Among spectators only two values were checked, water's binding among O on Ru and CO's barrier to burning among O on Rh (with 0.44 of a layer, against the measured 0.5), and the mean absolute error was 0.18 eV (20% of the mean size) in rev-vdW-DF2, 0.33 (37%) in r²SCAN+rVV10, 0.18 (21%) in optB88-vdW and 0.27 (30%) in RPBE. These are too few for a pass.", "A lower arrangement may exist. A fragment that is no step's reactant has seldom had such a start.", "Of 161 random states and tops on covered faces, a search twice as long from another seed found one lower by over 0.1 eV for 29 (18%), by 1.12 eV at most, and only a higher one for 25. It found one for 1 of the 2 that had none.", "In 14 random cases with no spin in the narrower cells, VASP's r²SCAN+rVV10 gave the saddles' heights over their two ends within 0.008 eV of this program's on average (1.0% of their mean size), and 0.04 eV at worst."], "search": "The learned potential PET-MAD relaxed 112 starts, and then 144 changes to the lowest. The starts brought the free molecule down onto the layer or into a hole in it, or took its poses from the clean face, so a lower form may lie behind a barrier. Some were set aside, as it bonded to a spectator (16 starts); a spectator rose out of contact with the slab (4 starts); it broke up (3 starts); one of the slab's atoms left its site (3 starts). Another learned potential relaxed the lowest again. DFT relaxed 5 of the proposed structures.", "reaction": "SiH3N(CH3)2(g) → SiH3N(CH3)2*", "its_energy_eV": {"covered": {"rev-vdW-DF2": -0.42, "r²SCAN+rVV10": -0.41, "optB88-vdW": -0.56, "RPBE": 0.19, "range": "0.75 eV, 190% of their mean size (0.15 eV without RPBE)", "signs": "differ, but only by RPBE's"}, "clean": {"rev-vdW-DF2": -2.05, "r²SCAN+rVV10": -2.34, "optB88-vdW": -1.97, "RPBE": -0.81}}, "rise_from_the_clean_face_eV": {"rev-vdW-DF2": 1.63, "r²SCAN+rVV10": 1.93, "optB88-vdW": 1.41, "RPBE": 0.99, "range": "0.94 eV, 63% of their mean size (0.52 eV without RPBE)", "signs": "agree"}, "in_rev-vdW-DF2": {"bonded": "it lies clear of the slab", "bonded_on_the_clean_face": "N to 1 Si; Si to 1 Co and 1 Si; H to 1 Co", "bonds_to_the_slab_Å": "none, and the nearest contact is 4.12 Å", "own_bonds_Å": {"C1–N5": 1.45, "N5–C6": 1.45, "N5–Si10": 1.74, "Si10–H11": 1.49, "Si10–H12": 1.5, "Si10–H13": 1.49}, "bader_charge_e": 0.11, "bader_charges_e": {"C1": 0.35, "N5": -1.41, "C6": 0.34, "Si10": 2.76}, "work_function_eV": {"the_layer_alone": 5.66, "with_it": 5.3}, "wavenumbers_cm-1": "33 43 55 58 76 88 160 165 224 256 273 361 645 659 693 890 923 943 984 1051 1077 1117 1170 1255 1396 1418 1423 1433 1444 1465 2094 2163 2181 2859 2863 2933 2940 3006 3013", "to_the_nearest_spectators_Å": ["H9–Cl(l) 2.95", "H8–Cl(l) 2.97", "H8–Cl(l) 3.01"], "structure_Å": "C1 0.00 0.00 4.63; H2 0.68 -0.47 3.89; H3 0.36 1.02 4.82; H4 0.07 -0.58 5.57; N5 -1.36 0.03 4.10; C6 -1.85 -1.28 3.71; H7 -1.89 -1.99 4.56; H8 -1.19 -1.72 2.94; H9 -2.86 -1.20 3.29; Si10 -2.46 1.28 4.60; H11 -3.60 1.28 3.64; H12 -3.00 1.08 5.98; H13 -1.71 2.57 4.57; Cl(l) -4.95 -2.16 1.44; Cl(l) 1.33 -2.15 1.44; Cl(l) -1.96 -4.00 1.13"}, "notes": ["SiH3N(CH3)2* is bound differently on the clean face (N to 1 Si; Si to 1 Co and 1 Si; H to 1 Co), so the two faces' values are of unlike states."], "doubts": ["Some of these results are doubtful; see the notes after them."], "notes_on_the_results": {"doubts": ["SiH3N(CH3)2*, with the layer, moves an atom of the slab by about 1.13 Å, so it doesn't simply lie on the face as that was cut.", "In rev-vdW-DF2 2 of 5 starts of SiH3N(CH3)2* on the clean face didn't stay as they were. The lowest of those became SiH2N(CH3)2* + H*, 0.10 eV below the given state, which may be short-lived.", "On PET-MAD 37 of 112 starts of SiH3N(CH3)2* on the clean face broke up, so it may split as it lands. Its state is only the lowest that stayed whole."]}, "run_times": ["a search for a fragment's layers with the learned potential PET-MAD (114 atoms): 3,923 s on 16 vCPUs (AMD EPYC).", "anneals by molecular dynamics, and relaxations with a learned potential, and not DFT (106 atoms): 85 s on one shared H100.", "relaxations with a learned potential, and not DFT, 2 runs (106 to 119 atoms): 1 to 2 s each on one shared H100.", "rev-vdW-DF2 relaxation of a slab in our DFT code, 9 runs (106 to 119 atoms): 100 to 372 s each on 16 vCPUs (AMD EPYC, Intel Xeon).", "rev-vdW-DF2 single point on a slab in our DFT code, with a search for lower electronic states, 6 runs (106 to 119 atoms): 36 to 1,283 s each on 16 vCPUs (AMD EPYC, Intel Xeon).", "a search for a fragment's poses with the learned potential PET-MAD (109 atoms): 1,378 s on 16 vCPUs (AMD EPYC).", "a search for a fragment's poses among spectators with the learned potential PET-MAD (119 atoms): 1,619 s on 16 vCPUs (Intel Xeon).", "r²SCAN+rVV10 single point on a slab in our DFT code, with a search for lower electronic states, 4 runs (106 to 119 atoms): 156 to 627 s each on 16 vCPUs (AMD EPYC, Intel Xeon).", "optB88-vdW single point on a slab in our DFT code, with a search for lower electronic states, 4 runs (106 to 119 atoms): 56 to 140 s each on 16 vCPUs (AMD EPYC, Intel Xeon).", "RPBE single point on a slab in our DFT code, with a search for lower electronic states, 4 runs (106 to 119 atoms): 47 to 149 s each on 16 vCPUs (AMD EPYC, Intel Xeon).", "rev-vdW-DF2 force constants of an adsorbate by finite differences in our DFT code, 3 runs (119 atoms): 593 to 629 s each on 16 vCPUs (AMD EPYC, Intel Xeon).", "rev-vdW-DF2 relaxation with a molecule's height held in our DFT code, with the learned potential PET-MAD choosing the steps, 2 runs (119 atoms): 95 to 99 s each on 16 vCPUs (AMD EPYC)."]}